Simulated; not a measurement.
{"formula": "Eu3SbO7", "space_group": "Cmcm", "property": "refractive index and optical absorption", "method": {"name": "r²SCAN by independent particles, moved to HSE06's gap, without excitons, local fields, phonons or spin–orbit coupling", "program": "dft", "known_error": "We have no test on magnets, and in our tests on 54 other crystals with direct gaps over 1.2 eV, it missed the refractive index measured below the gap by 3% on average."}, "notes": ["Spin–orbit coupling, which is left out, splits a partly filled f shell, and may change the gap and this spectrum markedly.", "The onsets share the error of HSE06's gap. We have no test on trivalent europium, whose empty 4f level may set the gap, and in our tests on three chalcogenides of divalent europium, whose gaps start from 4f levels, HSE06 was 1 to 1.5 eV narrower than the measured gap.", "Coordinates of k are in the reciprocal axes of the conventional cell.", "The remaining notes are on the crystal's structure and ground state.", "r²SCAN puts Eu's filled 4f levels too high, which narrows the gap of a compound of divalent Eu or closes it, and its volume can be 5% too small. It also binds trivalent Eu too weakly, by about 0.6 eV for each Eu atom beyond its usual error, in our test against measurement.", "Beside the open 4f shell of trivalent Ce, Eu or Yb, the gap in r²SCAN usually opens at the 4f levels, and was 4 to 8 times too narrow in our tests on five oxides.", "r²SCAN can choose the wrong magnetic order, or give one to a crystal that really has none."], "caution": "Some of these results are doubtful; see the notes after them.", "values": {"refractive_index_at_long_wavelengths": 2.02, "electronic_permittivity": 4.07, "refractive_index_at_589_nm": 2.1, "refractive_index_at_589_nm_by_polarisation": {"along a": 2.14, "along b": 2.09, "along c": 2.07}, "birefringence_at_long_wavelengths": 0.054, "birefringence_at_589_nm": 0.068, "abbe_number": 13, "onset_of_direct_absorption_at_1_per_μm_eV": 3.03, "onset_above_band_gap_eV": 0.2, "onset_of_direct_absorption_at_10_per_μm_eV": 3.19, "direct_absorption_at_589_nm_per_μm": 0, "efficiency_of_an_ideal_solar_cell_0.5_μm_thick_by_direct_absorption_percent": 4.4}, "structure": {"cell": {"a": 7.468, "b": 10.716, "c": 7.624}, "sites": [["Eu", "4a", 0, 0, 0], ["Eu", "8g", 0.236, 0.2654, 0.25], ["Sb", "4b", 0, 0.5, 0], ["O", "4c", 0, 0.1362, 0.25], ["O", "4c", 0, 0.438, 0.25], ["O", "4c", 0, 0.8717, 0.25], ["O", "16h", 0.1947, 0.3768, 0.528]], "relaxed_in": "r²SCAN", "starting_structure": "a calculated one from the Materials Project"}, "ground_state": {"method": "r²SCAN", "program": "dft", "energy_above_hull_meV_per_atom": 0, "magnetic_order": "ferromagnetic"}, "notes_on_the_results": {"notes": ["Every transition is moved up by 2.67 eV, which makes the least direct gap 2.83 eV, as in HSE06. That is also its band gap.", "The transition across r²SCAN's least direct gap, at the zone-boundary point k = (0, 1, 0), is forbidden or nearly so: its Kane energy 2|p|²/m is under 0.01 eV. No transition at that point up to 3.0 eV higher has a mean Kane energy of 1 eV.", "The polarisations' onsets lie close together: their spread, from where one reaches 1 per μm to where all do, is 0.07 eV.", "Up to 10 eV, the mean ε₂, smoothed by 0.1 eV, has peaks of 2.2 at 3.4 eV, 1.3 at 4.3 eV and 1.5 at 5.3 eV.", "Sunlight (AM1.5G) offers 2.9 mA/cm² above the band gap of 2.83 eV, of which a film 500 nm thick on a mirror, with no reflection at its front, absorbs 1.9. With only the radiative loss of a perfect absorber with that gap, a film's efficiency would be 4.4%. That is as uncertain as the absorption near the edge.", "The shift exceeds the gap that it corrects, so the strength of the absorption near the edge is uncertain. Where that absorption is strong, the index is uncertain too, even at long wavelengths. In a magnet one shift for all transitions is crude, and those within an ion's own shell, which colour many such crystals, are missing. If p, d or f levels of Sb form a band edge, spin–orbit coupling mixes them, which can brighten a weak or forbidden transition, though not one that parity forbids. r²SCAN misplaces the f levels of Eu, so the transitions from or to them are unreliable.", "The remaining notes are on the crystal's structure and ground state.", "Its Eu has a moment of about 6 μB, which marks it as trivalent, or nearly so. The real trivalent ion has no moment in its ground state, since its orbital moment, which is left out here, cancels its spin. r²SCAN also puts its one empty majority-spin 4f level at or just above the Fermi level, which closes any real gap or makes it far too narrow."]}, "run_times": {"this_property": ["HSE06 single point with band energies (22 atoms, 36 k-points, bands at 3 k-points, spin-polarised): 85 s on 16 vCPUs (AMD EPYC).", "r²SCAN single point with independent-particle optics (22 atoms, 192 k-points, 264 bands, k·p interpolation between the k-points, spin-polarised): 2.0 min on 16 vCPUs (AMD EPYC).", "r²SCAN single point with independent-particle optics (22 atoms, 192 k-points, 1 k-point for the optics, 98 empty bands, spin-polarised): 1.8 min on 16 vCPUs (AMD EPYC).", "Together these used 83 vCPU-minutes."]}}